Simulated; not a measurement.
{"formula": "Nd3CuGeS7", "space_group": "P6_3", "property": "phonon spectrum", "method": {"name": "harmonic phonons by finite displacements in r²SCAN", "program": "Our DFT code for the forces and phonopy 4.13 for the interpolation, with our own scripts for the force constants and sums", "known_error": "In our tests of r²SCAN on insulators without moments, the highest optical frequency at Γ, without any longitudinal shift, was typically 1.3% from the measured one (91 crystals) and the entropy at 298 K 1.2% (62), with nine in ten within about 6 and 4%, but one soft polar mode was 30% too low."}, "notes": ["The force constants are from frozen waves at 4 distinct wavevectors, on a superlattice that is at least 11 Å across.", "The LO–TO splitting is from Born charges and ε∞ found by perturbation theory in our DFT code with r²SCAN.", "The optical frequencies at Γ are without the shift of the longitudinal modes.", "The sums over the modes are given whether or not the crystal survives to each temperature, and leave out anharmonicity and thermal expansion.", "The sums also lack the part of the 4f electrons that are held in the core.", "An instability between the calculated wavevectors could be missed, as could a weak one to a uniform strain.", "The Debye temperature is that of a Debye spectrum with the same mean frequency, and can lie far from the usual one, which rests on the sound waves.", "The dispersion's lines are in the reciprocal axes of the conventional cell, and run from Γ up to the wave that doubles the primitive cell. A point with * is interpolated, which is least sure for the lowest branches, and can make a real mode imaginary. At ζ = 0 the longitudinal modes have their shift for that direction.", "Our tests of these vibrations against measurement had no crystal with a partly filled 4f shell in the core.", "The remaining notes are on the crystal's structure and ground state.", "Nd is calculated as trivalent, with its 4f electrons held in the core, so their moment and levels are left out. Its PAW file is pslibrary's, regenerated with an added f projector that was set by agreement with VASP.", "r²SCAN puts Cu's and Ag's filled d levels too high, so such a compound's gap is typically 0.6 to 1.1 eV too narrow, and can close."], "values": {"has_imaginary_modes": false, "highest_frequency_cm-1": 437, "optical_frequencies_at_gamma_cm-1": [52, 73, 79, 79, 81, 81, 85, 86, 86, 89, 94, 107, 107, 107, 107, 115, 115, 116, 116, 128, 128, 128, 131, 131, 133, 151, 157, 169, 169, 171, 177, 177, 187, 187, 197, 206, 208, 208, 211, 211, 214, 214, 237, 240, 247, 247, 257, 257, 258, 258, 278, 283, 283, 291, 296, 296, 302, 312, 312, 312, 312, 366, 366, 376, 376, 389, 389, 425, 426], "highest_longitudinal_frequency_at_gamma_cm-1": 437, "frequencies_at_zone_boundary_cm-1": {"M": [44, 45, 48, 50, 72, 73, 77, 79, 84, 85, 88, 88, 92, 92, 95, 100, 100, 104, 112, 117, 120, 121, 122, 126, 129, 134, 134, 146, 146, 150, 167, 168, 172, 179, 181, 184, 184, 199, 204, 208, 209, 213, 214, 214, 215, 238, 242, 250, 253, 253, 259, 260, 275, 281, 286, 293, 293, 296, 302, 304, 310, 311, 313, 313, 366, 366, 376, 385, 390, 392, 426, 426], "A": [66, 66, 68, 68, 73, 73, 74, 74, 80, 80, 83, 83, 99, 99, 104, 104, 108, 108, 118, 118, 120, 120, 121, 121, 131, 131, 137, 137, 164, 164, 168, 168, 170, 170, 191, 191, 200, 200, 200, 200, 218, 218, 220, 220, 224, 224, 251, 251, 253, 253, 260, 260, 273, 273, 288, 288, 293, 293, 297, 297, 310, 310, 312, 312, 369, 369, 381, 381, 383, 383, 430, 430], "L": [68, 68, 68, 68, 72, 72, 75, 75, 83, 83, 87, 87, 91, 91, 104, 104, 113, 113, 120, 120, 122, 122, 125, 125, 129, 129, 134, 134, 159, 159, 169, 169, 172, 172, 189, 189, 200, 200, 202, 202, 212, 212, 218, 218, 226, 226, 248, 248, 252, 252, 260, 260, 277, 277, 285, 285, 292, 292, 300, 300, 310, 310, 312, 312, 369, 369, 382, 382, 383, 383, 429, 429]}, "dispersion_cm-1": {"(ζ, 0, 0)": {"ζ = 0": [0, 0, 0, 52, 73, 79, 79, 81, 81, 85, 86, 86, 89, 94, 107, 107, 107, 107, 115, 115, 116, 117, 128, 128, 128, 131, 133, 141, 151, 157, 169, 170, 171, 177, 177, 187, 188, 197, 206, 208, 208, 211, 214, 214, 214, 237, 240, 247, 257, 257, 258, 258, 278, 283, 283, 288, 291, 296, 302, 304, 312, 312, 312, 313, 366, 367, 376, 389, 389, 390, 425, 426], "ζ = 1/4*": [26, 26, 44, 53, 67, 75, 77, 80, 82, 83, 87, 88, 89, 96, 102, 103, 104, 106, 113, 115, 119, 120, 125, 127, 131, 132, 133, 142, 150, 154, 168, 168, 172, 178, 179, 186, 186, 198, 205, 208, 209, 211, 214, 214, 215, 237, 241, 248, 255, 256, 258, 259, 276, 282, 284, 290, 293, 295, 302, 304, 311, 312, 313, 313, 366, 366, 376, 387, 389, 391, 426, 426], "ζ = 1/2": [44, 45, 48, 50, 72, 73, 77, 79, 84, 85, 88, 88, 92, 92, 95, 100, 100, 104, 112, 117, 120, 121, 122, 126, 129, 134, 134, 146, 146, 150, 167, 168, 172, 179, 181, 184, 184, 199, 204, 208, 209, 213, 214, 214, 215, 238, 242, 250, 253, 253, 259, 260, 275, 281, 286, 293, 293, 296, 302, 304, 310, 311, 313, 313, 366, 366, 376, 385, 390, 392, 426, 426]}, "(ζ, ζ, 0)": {"ζ = 0": [0, 0, 0, 52, 73, 79, 79, 81, 81, 85, 86, 86, 89, 94, 107, 107, 107, 107, 115, 115, 116, 117, 128, 128, 128, 131, 133, 141, 151, 157, 169, 170, 171, 177, 177, 187, 188, 197, 206, 208, 208, 211, 214, 214, 214, 237, 240, 247, 257, 257, 258, 258, 278, 283, 283, 288, 291, 296, 302, 304, 312, 312, 312, 313, 366, 367, 376, 389, 389, 390, 425, 426], "ζ = 1/3*": [46, 52, 57, 57, 60, 60, 76, 85, 85, 88, 90, 90, 90, 93, 97, 97, 101, 107, 111, 111, 120, 120, 126, 126, 127, 136, 136, 147, 147, 147, 167, 170, 170, 179, 182, 182, 185, 201, 201, 207, 210, 210, 214, 214, 216, 238, 242, 251, 251, 253, 259, 259, 274, 284, 284, 293, 297, 297, 298, 304, 310, 310, 313, 313, 366, 366, 375, 388, 388, 391, 426, 426], "ζ = 1/2": [44, 45, 48, 50, 72, 73, 77, 79, 84, 85, 88, 88, 92, 92, 95, 100, 100, 104, 112, 117, 120, 121, 122, 126, 129, 134, 134, 146, 146, 150, 167, 168, 172, 179, 181, 184, 184, 199, 204, 208, 209, 213, 214, 214, 215, 238, 242, 250, 253, 253, 259, 260, 275, 281, 286, 293, 293, 296, 302, 304, 310, 311, 313, 313, 366, 366, 376, 385, 390, 392, 426, 426]}, "(0, 0, ζ)": {"ζ = 0": [0, 0, 0, 54, 77, 79, 79, 81, 81, 85, 86, 86, 89, 94, 107, 107, 107, 107, 115, 115, 116, 116, 128, 128, 130, 131, 131, 133, 151, 159, 169, 169, 177, 177, 187, 187, 197, 199, 208, 208, 211, 211, 213, 214, 214, 237, 247, 247, 247, 257, 257, 258, 276, 278, 283, 283, 291, 296, 296, 306, 312, 312, 312, 312, 366, 367, 376, 376, 389, 389, 426, 437], "ζ = 1/4*": [38, 39, 59, 64, 74, 76, 76, 78, 84, 84, 85, 86, 89, 92, 102, 106, 106, 111, 116, 117, 117, 124, 129, 129, 130, 131, 132, 136, 155, 158, 164, 172, 173, 177, 183, 188, 198, 202, 204, 208, 211, 214, 215, 217, 220, 234, 248, 250, 252, 253, 256, 262, 274, 276, 282, 288, 293, 294, 296, 302, 311, 311, 311, 313, 367, 369, 377, 378, 386, 387, 427, 434], "ζ = 1/2": [66, 66, 68, 68, 73, 73, 74, 74, 80, 80, 83, 83, 99, 99, 104, 104, 108, 108, 118, 118, 120, 120, 121, 121, 131, 131, 137, 137, 164, 164, 168, 168, 170, 170, 191, 191, 200, 200, 200, 200, 218, 218, 220, 220, 224, 224, 251, 251, 253, 253, 260, 260, 273, 273, 288, 288, 293, 293, 297, 297, 310, 310, 312, 312, 369, 369, 381, 381, 383, 383, 430, 430]}}, "density_of_states": {"bin_width_cm-1": 25, "percent_of_modes": [0, 1, 7, 12, 11, 8, 7, 6, 10, 4, 7, 9, 7, 0, 3, 6, 0, 3]}, "mean_frequency_cm-1": 200, "mean_frequency_by_element_cm-1": {"Nd": 108, "Cu": 141, "Ge": 215, "S": 246}, "debye_temperature_of_the_mean_frequency_K": 384, "widest_gap_cm-1": 52, "branch_groups": [{"branches": 52, "range_cm-1": [0, 262], "kinetic_energy_percent": {"S": 49, "Nd": 34}}, {"branches": 12, "range_cm-1": [273, 314], "kinetic_energy_percent": {"S": 89}}, {"branches": 6, "range_cm-1": [366, 392], "kinetic_energy_percent": {"S": 79, "Ge": 21}}, {"branches": 2, "range_cm-1": [425, 437], "kinetic_energy_percent": {"S": 70, "Ge": 30}}], "zero_point_energy_meV_per_atom": 37.2, "vibrational_free_energy_meV_per_atom": {"50 K": 37, "100 K": 33, "200 K": 17, "298 K": -10, "600 K": -135, "1000 K": -359}, "vibrational_entropy_J_per_K_mol_atoms": {"50 K": 3.1, "100 K": 9.9, "200 K": 22.0, "298 K": 30.7, "600 K": 47.3, "1000 K": 59.8}, "isochoric_heat_capacity_J_per_K_mol_atoms": {"50 K": 6.2, "100 K": 13.8, "200 K": 20.6, "298 K": 22.7, "600 K": 24.4, "1000 K": 24.7}, "isochoric_specific_heat_at_298_K_J_per_g_K": 0.344, "mean_on_site_force_constant_N_per_m": {"Nd": 119, "Cu": 99, "Ge": 270, "S": 128}, "rms_displacement_along_one_axis_at_298_K_Å": {"Nd": 0.085, "Cu": 0.108, "Ge": 0.083, "S": 0.089}, "rms_displacement_along_one_axis_at_0_K_Å": {"Nd": 0.036, "Cu": 0.049, "Ge": 0.04, "S": 0.051}, "rms_displacement_by_axis_at_298_K_Å": {"Nd": {"c": 0.089, "perpendicular to c": 0.082}, "Cu": {"c": 0.135, "perpendicular to c": 0.091}, "Ge": {"c": 0.075, "perpendicular to c": 0.086}, "S": {"c": 0.092, "perpendicular to c": 0.087}}}, "structure": {"cell": {"a": 10.191, "c": 5.857}, "sites": [["Nd", "6c", 0.1276, 0.3567, 0], ["Cu", "2a", 0, 0, 0.4686], ["Ge", "2b", "1/3", "2/3", 0.5832], ["S", "2b", "1/3", "2/3", 0.2106], ["S", "6c", 0.0905, 0.2514, 0.4795], ["S", "6c", 0.1051, 0.5838, 0.7354]], "relaxed_in": "r²SCAN", "starting_structure": "a calculated one from the Materials Project"}, "ground_state": {"method": "r²SCAN", "program": "our DFT code", "energy_above_hull_meV_per_atom": 0, "magnetic_order_without_4f_moments": "none"}, "notes_on_the_results": {"notes": ["The zone's boundary is listed only where a wave doubles the cell. The softest mode there has 64% of its kinetic energy on Nd and 22% on S, and moves the atoms mostly perpendicular to c. Nd moves furthest."]}, "run_times": {"this_property": ["Our DFT code, r²SCAN single point (24 atoms, 72 k-points): 92 s on 4 vCPUs (AMD EPYC).", "Our DFT code, r²SCAN single point, 108 runs: from 22 s (24 atoms, 72 k-points) to 4.2 min (48 atoms, 36 k-points) on 16 vCPUs, summing to 2.6 h.", "Our DFT code, r²SCAN DFPT permittivity and Born charges with their ground state (24 atoms, 45 k-points, 288-point k-mesh for the field's response in a reduced basis): 11 min on 16 vCPUs (Intel Xeon).", "phonopy, phonon spectrum and thermal properties from given force constants (24 atoms): 5 s on 4 vCPUs (AMD EPYC).", "phonopy, phonon density of states from given force constants (24 atoms): 2 s on 4 vCPUs (AMD EPYC).", "phonopy, phonon dispersion from given force constants (24 atoms): 2 s on 4 vCPUs (AMD EPYC).", "Together these used 45 vCPU-hours."]}}